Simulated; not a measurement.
{"defect": "a vacancy of Ge", "place": "2.2 Å into the Ge from interface 1, the (001) interface of Ge under Si", "stack": "Ge on Si(001)", "series": ["the vacancy at site 102 in a stack of Si₀.₇₅Ge₀.₂₅ on Si(001), and in stacks of the same bonding, by the alloy's share of Ge", "the Ge vacancy in a stack of Ge on Si(001), by its depth at interface 1, the (001) interface of Ge under Si"], "model": "The clean cell has 240 atoms and is 12.2 × 12.2 Å in the plane. It repeats 17 Å of Ge and 16 Å of Si, with no vacuum. The cell is a coherent (001) superlattice of 17 Å of Ge and 16 Å of Si, with Si's r²SCAN lattice constant in the plane (a = 5.444 Å). The Ge is compressed by 4.1%. It was built from the ideal lattices, and r²SCAN relaxed its atoms and its period.", "method": "Plane-wave PAW DFT in our DFT code, with waves that fade out about a cutoff of 510 eV and end at 561, the one k-point (¼, ¼, ¼) and 0.01 eV of Gaussian smearing. The meta-GGA r²SCAN and the screened hybrid HSE06 each relaxed all the atoms, at a fixed lattice. The learned potential PET-MAD, which knows no charge, relaxed 62 starts near this site and proposed 14 forms. Rough neutral single points, and then the relaxed states' orbitals, suggested which charges could be stable with the Fermi level between about -0.2 and 1.1 eV on HSE06's scale below. No charge past ±4 was tried, nor past ±2 in a cell that differs from the clean one only by an O atom or an added H. r²SCAN relaxed the likeliest forms, and some that were built by rule, with the charge 0, −1, −2, −3 or −4. In each charge that it held, it also relaxed any new form among the lowest two that another learned potential found from those forms and 32 or more distortions. That search had two rounds, whose starts and forms are counted together, repeats included. The second had more and other distortions, and handed up to twice as many forms to r²SCAN. HSE06 relaxed the lowest of them and further starts, with the charge 0, −1, −2 or −3. Each charge's lowest state was then solved again, in every functional, with a free spin and a search for lower electronic states. A charge counts only if it stays at the defect. Its periodic images are removed by this study's own solution of Komsa and Pasquarello's model, with a Gaussian charge and a fitted dipole between layers of calculated permittivity, lined up at the far atoms. As a check, HSE06 relaxed each state again in a cell of twice the area, without that search. A layer's band edges are calculated apart, in the same functional on a k-mesh, and lined up by the potential at its inner atoms. They are the bulk material's, and lack a thin layer's confinement, though a monolayer's are those of the lone sheet. A crystal's have r²SCAN's shift from spin–orbit coupling, which nothing else has, and a glass's lie in the tails of its bands. No energy has vibrations or temperature.", "known_errors": "Against 10 measured levels of dangling bonds at Si and SiC under SiO₂, HSE06 was 0.58 eV off on average (28% of the gap). That failed our check, as it did no better between like cases than predicting no change. On Si its +1/0 levels were on average 0.31 eV too low (28%), and its 0/−1 levels 0.13 eV too high (12%). On SiC those of a C adatom over a second-layer C, which may not be the measured centre, were 2.01 eV too high (62%). Against 46 measured levels of main-group defects in bulk crystals, placed in the middle of such stacks' channels, HSE06 gave a value for 43, and was 0.13 eV off on average (7% of the gap). That missed our marks, but beat predicting no change between like cases. Against 24 measured levels of transition metals placed likewise, HSE06 was 0.18 eV off on average (13% of the gap). That passed our check. Against 7 measured valence offsets of heterojunctions, HSE06 was 0.12 eV off on average (23% of their size). That missed our marks, but beat predicting no change between like cases. HSE06's isotropic hyperfine couplings were a median of 22% from 9 measured ones. That missed our marks, but beat predicting no change between like cases. This stack's HSE06 barrier for holes from Ge into Si, as a mean over its interfaces, is 0.19 eV (24%) over the median of 2 laboratories' measurements. A 4×4 k-mesh moved r²SCAN's formation energies of seven defects by up to 0.03 eV (about 1%) in a stack on Si that is 12 Å wide, and a Si vacancy's by 0.18 eV (about 5%) in one of 11 Å. The search for forms had one round unless the method says two, and it can miss a lower one, above all in a glass. After one round, a harder search put some charge over 0.1 eV lower in r²SCAN in 18 of 70 random defects, by 0.55 eV on average (19% of those formation energies) and up to 1.3. After two, a third round did so in 8 of 50 others, by 0.47 eV on average (23% of those formation energies) and up to 1.0. A state with fewer than two unpaired electrons had our DFT code's light search for lower electronic states, and its standard one lowered none of 180 such states. In 139 defects, VASP's r²SCAN levels on the same structures differed by 0.02 eV on average (0.8% of the first layer's HSE06 gap).", "notes": ["In HSE06 the conduction band of Si reaches into the gap of Ge, to 0.16 eV, so a level or a Fermi level over that lies in that band.", "In r²SCAN charge −2 has another spin than in HSE06."], "conventions": "Edges, levels and orbitals count from each functional's own valence edge of Ge, where that layer comes nearest to the defect. A formation energy has the Fermi level there, and exchanges atoms with Ge. A solid element has its r²SCAN structure, a dense k-mesh, and no spin unless it's Cr, Mn, Fe, Co or Ni. Atoms keep their numbers in the clean stack. The near atoms' places count from the defect's centre, with z across the layers. Each is at its periodic image nearest that, so a bond may cross the cell's edge. An IAO charge is an atom's charge in our DFT code's intrinsic atomic orbitals. A distortion includes any shift of whole layers against each other, which so small a cell can exaggerate.", "the_site_in_the_clean_stack_in_HSE06": {"atoms": [{"atom": "Ge102", "bonds_angstrom": ["Ge 2.416", "Ge 2.416", "Ge 2.420", "Ge 2.420"], "bond_angles_degrees": [105.4, 105.6, 111.5, 111.5, 111.5, 111.5], "iao_charge": 0.0}], "distances_between_its_neighbours_angstrom": [3.85, 3.85, 4.0, 4.0, 4.0, 4.0]}, "band_edges_eV": {"HSE06": {"Ge": {"valence": 0.0, "conduction": 0.45}, "Si": {"valence": -0.96, "conduction": 0.16}}, "HISS": {"Ge": {"valence": 0.0, "conduction": 0.66}, "Si": {"valence": -1.03, "conduction": 0.38}}, "TASK": {"Ge": {"valence": 0.0, "conduction": 0.56}, "Si": {"valence": -0.94, "conduction": 0.07}}, "r²SCAN": {"Ge": {"valence": 0.0, "conduction": 0.18}, "Si": {"valence": -0.9, "conduction": -0.15}}, "G₀W₀ from HSE06, in the bulk crystal, on HSE06's scale, with no like correction to the defect's levels": {"known_error": "G₀W₀'s edges aren't shown to be better than the hybrids'.", "Ge": {"valence": -0.54, "conduction": 0.08}, "Si": {"valence": -1.51, "conduction": -0.11}}}, "lowest held charges as the Fermi level rises through the gap of Ge": {"HSE06": ["0", "−1", "−2"], "HISS": ["0", "−1", "−2"], "TASK": ["−1", "−2"], "r²SCAN": ["−1", "−2"]}, "charge_transition_levels": [{"charges": "0/−1", "eV": {"HSE06": 0.04, "HISS": 0.18, "TASK": -0.08, "r²SCAN": -0.16}, "against Ge": {"in the gap": ["HSE06", "HISS"], "under the valence edge": ["TASK", "r²SCAN"]}, "in_HSE06": {"both_charges_can_be_the_lowest": true, "mass_weighted_distortion_angstrom_root_u": 2.8, "from the edges of Ge, eV": {"over_valence": 0.04, "under_conduction": 0.41}, "from the edges of Si, eV": {"over_valence": 1.0, "under_conduction": 0.12}, "at the fixed atoms of charge 0": {"vertical_level_eV": 0.15, "relaxation_energy_eV": 0.11}, "at the fixed atoms of charge −1": {"vertical_level_eV": -0.07, "relaxation_energy_eV": 0.11}, "eV in a cell of twice the area": 0.08}}, {"charges": "−1/−2", "eV": {"HSE06": 0.29, "HISS": 0.52, "TASK": 0.24, "r²SCAN": 0.07}, "against Ge": {"in the gap": ["HSE06", "HISS", "TASK", "r²SCAN"]}, "in_HSE06": {"both_charges_can_be_the_lowest": true, "mass_weighted_distortion_angstrom_root_u": 3.0, "from the edges of Ge, eV": {"over_valence": 0.29, "under_conduction": 0.15}, "from the edges of Si, eV": {"over_valence": 1.26, "under_conduction": -0.13}, "at the fixed atoms of charge −2": {"vertical_level_eV": 0.16, "relaxation_energy_eV": 0.13}, "eV in a cell of twice the area": 0.33}}], "U = E(q+1) + E(q−1) − 2E(q), in eV, by q": {"−1": {"HSE06": 0.25, "HISS": 0.34, "TASK": 0.32, "r²SCAN": 0.23}}, "charge_states": [{"charge": "0", "formation_energy_eV": {"HSE06": 1.91, "HISS": 2.65, "r²SCAN": 1.83}, "in_HSE06": {"net_spin_moment_mu_B": 0, "atoms": [{"atom": "Ge97", "bonds_angstrom": {"Ge82": 2.44, "Ge87": 2.444, "Ge107": 2.564, "Ge92": 2.818}, "bond_angles_degrees": [99.5, 100.4, 101.2, 101.3, 101.7, 146.0], "iao_charge": -0.02, "iao_charge_in_the_clean_stack": 0.0}, {"atom": "Ge92", "bonds_angstrom": {"Ge81": 2.44, "Ge90": 2.444, "Ge109": 2.563, "Ge97": 2.818}, "bond_angles_degrees": [99.5, 100.4, 101.2, 101.3, 101.7, 146.0], "iao_charge": -0.02, "iao_charge_in_the_clean_stack": 0.0}, {"atom": "Ge112", "bonds_angstrom": {"Si130": 2.405, "Si122": 2.408, "Ge110": 2.569}, "bond_angles_degrees": [99.5, 100.7, 104.6], "iao_charge": -0.05, "iao_charge_in_the_clean_stack": -0.04}, {"atom": "Ge117", "bonds_angstrom": {"Si127": 2.405, "Si121": 2.408, "Ge106": 2.569}, "bond_angles_degrees": [99.5, 100.7, 104.6], "iao_charge": -0.05, "iao_charge_in_the_clean_stack": -0.04}], "distances_across_the_defect_angstrom": {"Ge97–Ge92": 2.82, "Ge112–Ge117": 2.85, "Ge97–Ge112": 3.58, "Ge92–Ge117": 3.58, "Ge92–Ge112": 3.58, "Ge97–Ge117": 3.58}, "new_bonds_angstrom": {"Ge92–Ge97": 2.82}, "largest_move_of_a_host_atom_angstrom": {"within 5 Å": 0.52, "beyond": 0.19}, "localised_orbitals": [{"eV": 0.16, "spin": "both", "filling": 0.0, "share_on_the_near_atoms": 0.55, "largest_shares": {"Ge112": 0.13, "Ge117": 0.13, "Ge106": 0.06, "Ge110": 0.06}}, {"eV": 0.24, "spin": "both", "filling": 0.0, "share_on_the_near_atoms": 0.52, "largest_shares": {"Ge92": 0.12, "Ge97": 0.12, "Ge107": 0.06, "Ge109": 0.06}}], "included_correction_for_periodic_images_eV": 0.0, "near_atoms_angstrom": {"Ge92": [-1.33, -0.46, -1.45], "Ge97": [1.33, 0.46, -1.45], "Ge112": [-0.46, 1.35, 1.52], "Ge117": [0.46, -1.35, 1.52], "Ge110": [-1.16, 3.33, 0.04], "Ge106": [1.16, -3.33, 0.04], "Ge109": [-3.34, -1.16, -0.02], "Ge107": [3.34, 1.16, -0.02], "Si130": [-2.41, 1.18, 2.91], "Si127": [2.41, -1.18, 2.91], "Si122": [1.2, 2.4, 2.91], "Si121": [-1.2, -2.4, 2.91], "Ge90": [-2.4, 1.18, -2.93], "Ge87": [2.4, -1.18, -2.93], "Ge82": [1.19, 2.4, -2.93], "Ge81": [-1.19, -2.4, -2.93], "Ge93": [0.57, 4.21, -1.44]}}, "change of HSE06's formation energy in a cell of twice the area, eV": -0.01}, {"charge": "−1", "formation_energy_eV": {"HSE06": 1.95, "HISS": 2.83, "r²SCAN": 1.67}, "in_HSE06": {"net_spin_moment_mu_B": 1, "atoms": [{"atom": "Ge97", "bonds_angstrom": {"Ge82": 2.448, "Ge87": 2.449, "Ge107": 2.563, "Ge92": 2.779}, "bond_angles_degrees": [99.5, 99.8, 101.1, 101.4, 101.8, 146.2], "iao_charge": 0.01, "iao_charge_in_the_clean_stack": 0.0}, {"atom": "Ge92", "bonds_angstrom": {"Ge81": 2.448, "Ge90": 2.449, "Ge109": 2.562, "Ge97": 2.779}, "bond_angles_degrees": [99.5, 99.8, 101.1, 101.4, 101.8, 146.2], "iao_charge": 0.01, "iao_charge_in_the_clean_stack": 0.0}, {"atom": "Ge112", "bonds_angstrom": {"Si130": 2.409, "Si122": 2.414, "Ge110": 2.524}, "bond_angles_degrees": [99.5, 100.8, 100.9], "iao_charge": -0.15, "iao_charge_in_the_clean_stack": -0.04}, {"atom": "Ge117", "bonds_angstrom": {"Si127": 2.409, "Si121": 2.414, "Ge106": 2.524}, "bond_angles_degrees": [99.5, 100.8, 100.9], "iao_charge": -0.15, "iao_charge_in_the_clean_stack": -0.04}], "distances_across_the_defect_angstrom": {"Ge97–Ge92": 2.78, "Ge112–Ge117": 2.99, "Ge97–Ge117": 3.49, "Ge92–Ge112": 3.49, "Ge92–Ge117": 3.5, "Ge97–Ge112": 3.5}, "new_bonds_angstrom": {"Ge92–Ge97": 2.78}, "largest_move_of_a_host_atom_angstrom": {"within 5 Å": 0.54, "beyond": 0.2}, "hirshfeld_spins": {"Ge112": 0.17, "Ge117": 0.17, "Ge106": 0.07, "Ge110": 0.07}, "hyperfine_couplings_MHz": [{"atom": "Ge117", "isotope": "Ge-73", "isotropic": -221.7, "principal_values": [-234.4, -216.4, -214.3]}, {"atom": "Ge112", "isotope": "Ge-73", "isotropic": -221.3, "principal_values": [-234.0, -216.0, -213.9]}, {"atom": "Ge106", "isotope": "Ge-73", "isotropic": -44.3, "principal_values": [-50.9, -41.4, -40.6]}, {"atom": "Ge110", "isotope": "Ge-73", "isotropic": -44.0, "principal_values": [-50.6, -41.1, -40.3]}], "localised_orbitals": [{"eV": -0.07, "spin": "up", "filling": 1.0, "share_on_the_near_atoms": 0.55, "largest_shares": {"Ge112": 0.14, "Ge117": 0.14, "Ge106": 0.06, "Ge110": 0.06}}, {"eV": 0.42, "spin": "down", "filling": 0.0, "share_on_the_near_atoms": 0.5, "largest_shares": {"Ge92": 0.08, "Ge97": 0.08, "Ge112": 0.05, "Ge117": 0.05}}], "included_correction_for_periodic_images_eV": 0.02, "near_atoms_angstrom": {"Ge92": [-1.32, -0.44, -1.42], "Ge97": [1.32, 0.44, -1.42], "Ge112": [-0.48, 1.41, 1.41], "Ge117": [0.48, -1.41, 1.41], "Ge109": [-3.33, -1.13, 0.0], "Ge107": [3.33, 1.13, 0.0], "Ge110": [-1.2, 3.43, 0.07], "Ge106": [1.2, -3.43, 0.07], "Si122": [1.15, 2.4, 2.89], "Si121": [-1.15, -2.4, 2.89], "Si130": [-2.38, 1.22, 2.89], "Si127": [2.38, -1.22, 2.89], "Ge81": [-1.17, -2.39, -2.9], "Ge82": [1.17, 2.39, -2.9], "Ge90": [-2.39, 1.19, -2.9], "Ge87": [2.39, -1.19, -2.9], "Ge93": [0.55, 4.22, -1.43]}}, "change of HSE06's formation energy in a cell of twice the area, eV": 0.02}, {"charge": "−2", "formation_energy_eV": {"HSE06": 2.25, "HISS": 3.35, "r²SCAN": 1.74}, "in_HSE06": {"net_spin_moment_mu_B": 0, "atoms": [{"atom": "Ge97", "bonds_angstrom": {"Ge87": 2.455, "Ge82": 2.467, "Ge107": 2.558, "Ge92": 2.735}, "bond_angles_degrees": [98.8, 99.3, 100.0, 100.1, 103.4, 147.2], "iao_charge": 0.03, "iao_charge_in_the_clean_stack": 0.0}, {"atom": "Ge92", "bonds_angstrom": {"Ge90": 2.455, "Ge81": 2.467, "Ge109": 2.558, "Ge97": 2.735}, "bond_angles_degrees": [98.8, 99.4, 100.1, 100.1, 103.4, 147.2], "iao_charge": 0.03, "iao_charge_in_the_clean_stack": 0.0}, {"atom": "Ge112", "bonds_angstrom": {"Si130": 2.415, "Si122": 2.435, "Ge110": 2.487}, "bond_angles_degrees": [96.4, 98.9, 99.7], "iao_charge": -0.23, "iao_charge_in_the_clean_stack": -0.04}, {"atom": "Ge117", "bonds_angstrom": {"Si127": 2.415, "Si121": 2.435, "Ge106": 2.487}, "bond_angles_degrees": [96.4, 98.9, 99.7], "iao_charge": -0.23, "iao_charge_in_the_clean_stack": -0.04}], "distances_across_the_defect_angstrom": {"Ge97–Ge92": 2.74, "Ge112–Ge117": 3.07, "Ge97–Ge117": 3.32, "Ge92–Ge112": 3.32, "Ge92–Ge117": 3.39, "Ge97–Ge112": 3.39}, "new_bonds_angstrom": {"Ge92–Ge97": 2.74}, "largest_move_of_a_host_atom_angstrom": {"within 5 Å": 0.57, "beyond": 0.21}, "localised_orbitals": [{"eV": 0.16, "spin": "both", "filling": 1.0, "share_on_the_near_atoms": 0.56, "largest_shares": {"Ge112": 0.13, "Ge117": 0.13, "Ge106": 0.06, "Ge110": 0.06}}], "included_correction_for_periodic_images_eV": 0.1, "near_atoms_angstrom": {"Ge97": [1.31, 0.4, -1.36], "Ge92": [-1.31, -0.4, -1.37], "Ge117": [0.53, -1.44, 1.29], "Ge112": [-0.53, 1.44, 1.29], "Ge109": [-3.34, -1.11, 0.02], "Ge107": [3.34, 1.11, 0.02], "Ge110": [-1.24, 3.51, 0.11], "Ge106": [1.24, -3.51, 0.11], "Si121": [-1.09, -2.38, 2.84], "Si122": [1.09, 2.38, 2.85], "Ge82": [1.16, 2.36, -2.85], "Ge81": [-1.16, -2.36, -2.85], "Si130": [-2.35, 1.27, 2.86], "Si127": [2.35, -1.27, 2.86], "Ge90": [-2.39, 1.2, -2.87], "Ge87": [2.39, -1.21, -2.87], "Ge93": [0.53, 4.22, -1.42]}}, "change of HSE06's formation energy in a cell of twice the area, eV": 0.06, "higher_forms_without_the_electronic_search": {"HSE06": [{"eV_higher": 0.02, "net_spin_moment_mu_B": 2}], "r²SCAN": [{"eV_higher": 0.01, "net_spin_moment_mu_B": 0, "new_bonds_angstrom": {"Ge92–Ge97": 2.79}}]}}], "charges_tried_and_not_held": {"HSE06": {"−3": "an electron lay in the stack's own empty states, wholly or in part"}, "r²SCAN": {"−3": "an electron lay in the stack's own empty states, wholly or in part", "−4": "an electron lay in the stack's own empty states, wholly or in part"}}, "agreement_of_the_functionals": {"formation_energies_of_one_sign": "3 of 3"}, "run_times": ["r²SCAN relaxation in our DFT code, 9 runs (239 to 240 atoms): 79 to 397 s each on 16 vCPUs (AMD EPYC, Intel Xeon, Intel Xeon 6975P-C).", "search of the defect's forms with the learned potential PET-MAD, 2 runs (239 atoms): 162 to 265 s each on 16 vCPUs (AMD EPYC).", "r²SCAN single point with a search for lower states in our DFT code, 4 runs (239 to 240 atoms): 116 to 1,624 s each on 32 vCPUs (AMD EPYC, AMD EPYC 9755, Intel Xeon).", "r²SCAN rough single points on the proposed forms in our DFT code, 2 runs (239 atoms): 166 to 174 s each on 16 vCPUs (AMD EPYC, Intel Xeon).", "r²SCAN relaxation in our DFT code, 10 runs (239 atoms): 188 to 655 s each on 32 vCPUs (AMD EPYC, AMD EPYC 9755, Intel Xeon).", "relaxations with a learned potential, and not DFT, 6 runs (239 atoms): 2 to 7 s each on one shared H100.", "HSE06 relaxation in our DFT code (240 atoms): 18 s on one H200.", "HSE06 single point with a search for lower states in our DFT code (240 atoms): 51 s on one H200.", "HSE06 relaxation in our DFT code, 9 runs (239 to 480 atoms): 18 to 128 s each on one H100.", "HSE06 single point with a search for lower states in our DFT code, 6 runs (239 atoms): 51 to 62 s each on one H100.", "HISS single point with a search for lower states in our DFT code, 3 runs (239 atoms): 64 to 68 s each on one H100.", "HISS single point with a search for lower states in our DFT code (240 atoms): 83 s on one H200.", "TASK single point with a search for lower states in our DFT code, 3 runs (239 atoms): 14 to 17 s each on one H100.", "TASK single point with a search for lower states in our DFT code (240 atoms): 118 s on 32 vCPUs (AMD EPYC)."]}